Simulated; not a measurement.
{"formula": "GdCoOsSi2", "space_group": "I-4m2", "property": "orbital make-up of the electronic states", "method": {"name": "r²SCAN, with Löwdin's projections of the states", "program": "our DFT code", "known_error": "In our tests on 61 crystals, our DFT code and VASP agreed within 0.05 eV on a centre and 1 point on a share nine times in ten, but another choice of orbitals often changes a share by 10 to 60% of itself, and typically moves a centre by 0.1 eV, or by 0.3 for an early metal's d and 0.7 for a metal's p."}, "notes": ["Our DFT code projects the states on free atoms' orbitals, made orthogonal by Löwdin's method, and our own script averages over energy, so counts and shares are approximate.", "A shell's centre is the mean energy of the middle 80% of its filled states, over all its element's atoms, and its marks are the means around their 10% and 90% points. Its count includes its share of the bonds, so a formally empty shell has one too.", "r²SCAN puts Gd's filled 4f states about 3 eV too high, and its empty ones too low.", "Energies are from the Fermi level, and states are counted down to −12 eV, or −17 for Gd 5d and Si 3p. A shell may have gaps between its marks, so its centre is a mean and needn't be a level. Weight in a distant band can pull a mark far out, and the centre too.", "Densities of states are of both spins, and are converged to about 5%, except beside narrow peaks and in dips. Those at the Fermi level are averaged over about 0.1 eV, so beside a steep edge they take in its tail.", "The rest of the states lies in shells that aren't named, such as most elements' outer s, or in no orbital, as between the atoms. Most metals' empty p shells aren't projected on, so their neighbours' counts and shares take in part of that weight.", "The d shell of Gd is wide enough to take in part of the neighbours' states, so its weight in the filled states and at the Fermi level can be too high.", "These states are calculated without spin–orbit coupling, which would split Gd 4f and Os 5d.", "The remaining notes are on the crystal's structure and ground state.", "r²SCAN can choose the wrong magnetic order in a metal."], "caution": "The crystal's structure or ground state is in some doubt; see the notes after the results.", "structure": {"cell": {"a": 4.025, "c": 9.791}, "sites": [["Gd", "2a", 0, 0, 0], ["Co", "2c", 0, 0.5, 0.25], ["Os", "2d", 0, 0.5, 0.75], ["Si", "4e", 0, 0, 0.3706]], "relaxed_in": "r²SCAN", "starting_structure": "a calculated one from the Open Quantum Materials Database"}, "values": {"filled_shells": {"Gd 5d": {"electrons_per_atom": 2.2, "centre_eV": -2.97, "lower_mark_eV": -8.2, "upper_mark_eV": -0.4}, "Gd 4f": {"electrons_per_atom": 7.1, "centre_eV": -4.95, "lower_mark_eV": -5.1, "upper_mark_eV": -4.8}, "Co 3d": {"electrons_per_atom": 8.0, "centre_eV": -1.7, "lower_mark_eV": -3.5, "upper_mark_eV": -0.7}, "Os 5d": {"electrons_per_atom": 7.3, "centre_eV": -2.97, "lower_mark_eV": -5.6, "upper_mark_eV": -0.9}, "Si 3p": {"electrons_per_atom": 2.9, "centre_eV": -3.79, "lower_mark_eV": -6.4, "upper_mark_eV": -1.4}}, "states_at_the_fermi_level_per_eV_per_atom": 0.37, "mean_states_per_eV_per_atom_in_ranges_from_the_fermi_level": {"−1.5 to 0 eV": 0.94, "−0.3 to 0 eV": 0.45, "0 to 0.3 eV": 0.34, "0 to 1.5 eV": 0.48}, "shares_at_the_fermi_level_percent": {"Co 3d": 26, "Gd 5d": 25, "Os 5d": 20, "Si 3p": 14, "Gd 4f": 2, "the rest": 14}, "states_at_the_fermi_level_per_eV_per_atom_of_its_element": {"Gd 5d": 0.47, "Gd 4f": 0.036, "Co 3d": 0.47, "Os 5d": 0.37, "Si 3p": 0.13}}, "ground_state": {"method": "r²SCAN", "program": "our DFT code", "energy_above_hull_meV_per_atom": 0, "magnetic_order": "antiferromagnetic", "kind_of_order_is_decided_in_this_method": false}, "notes_on_the_results": {"notes": ["Within 1.5 eV of the Fermi level the density of states, per eV and atom and averaged over about 0.1 eV, is highest (1.53) at −1.35 eV. It stays above half of that from −2.28 to −0.53 eV, which reaches beyond those 1.5 eV. Within 1.5 eV of the Fermi level it is lowest (0.31) at +0.40 eV.", "The remaining notes are on the crystal's structure and ground state.", "The magnetic order is undecided, since the lowest states are too close to rank with confidence."]}, "run_times": {"this_property": ["Our DFT code, r²SCAN single point with density of states (10 atoms, 10×10×10 k-mesh, 18×18×18 k-mesh for the density of states, spin-polarised): 18 min on 16 vCPUs (AMD EPYC)."]}}